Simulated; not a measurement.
{"material": "amorphous SiO₂/largely crystalline HfO₂ with an oxide layer of 50% Be and 50% Ce", "family": "dipole layers between amorphous silica and largely crystalline hafnia", "design": {"dopant": "Be", "codopant": "Ce", "share": 50}, "added_cations_1e14_per_cm2": {"Be": 3.63, "Ce": 3.63}, "method": "Learned potentials made this structure. NEP89 quenched the two films, and PET-MAD relaxed them, and then, with every mass set to 25 u, melted the middle of the stack at 5000 K, held it at 3200 K for 4.5 ps, cooled it to 1400 K in 9 ps and then to 100 K, and relaxed it. r²SCAN at 500 eV (PAW, Γ point, dipole correction) then relaxed it for up to 12 steps, towards 0.12 eV/Å. Atoms tagged 0 stayed where the potentials put them, and those tagged 2 moved as one body. The undoped stacks' and crystalline oxides' values were calculated beforehand in the DFT code, with the same PAW files. A threshold shift is the vacuum step of a blank, which is the same stack with a layer of HfO₂, less this stack's.", "check_against_measurements": "This method missed its check: for six elements, differences between mean shifts were 0.32 V off, where 0.25 was allowed and predicting no change gives 0.44. That supports a large change's direction, and not its size. The other quantities are unchecked. No measured shift was compared for Be. No measured shift was compared for Ce.", "limits": "There is no silicon channel, gate metal or fixed charge, and the layer was put at the interface by hand. The potentials have no explicit long-range electrostatics. PET-MAD's energies favour large dipoles more than r²SCAN's do, so it probably exaggerates differences between layers. The slab's free faces can set its gap. The melt's height is fixed by an assumed volume for each oxide, which the added thickness mostly repeats.", "note": "This is one small glass. Its step scatters from glass to glass by 0.6 to 1.2 V, depending on the layer, so only the mean of many is a prediction. A state's shares are as the DFT code divides it among the atoms, and another division would give other shares.", "zero_of_the_shifts": "The blank only adds HfO₂ to HfO₂, which should shift nothing, yet its vacuum step lies 0.26 ± 0.05 V from that of the stack with no layer, for an unknown cause. So the zero of these shifts is unsure by about that much, and those from the blank were mostly more negative than the measured ones.", "threshold_shift_of_all_cells_V": {"mean": -0.338, "standard_error": 0.061, "cells": 125, "mean_from_the_stack_with_no_layer": -0.088}, "r2SCAN": {"vacuum_step_hafnia_less_silica_eV": -1.721, "slab_gap_eV": 0.957, "highest_filled_state_shares": {"O": 0.94, "Si": 0.04, "Hf": 0.0, "Be": 0.0, "Ce": 0.01}, "lowest_empty_state_shares": {"O": 0.04, "Si": 0.0, "Hf": 0.0, "Be": 0.0, "Ce": 0.95}, "threshold_shift_V": 0.162, "largest_force_left_eV_per_angstrom": 0.073, "dopants": {"Be": {"effective_coordination_number": 3.33, "oxygen_bond_angstrom": 1.612, "share_of_its_oxygens_on_Si": 0.08, "share_of_its_oxygens_on_Hf": 0.92}, "Ce": {"effective_coordination_number": 5.06, "oxygen_bond_angstrom": 2.246, "share_of_its_oxygens_on_Si": 0.42, "share_of_its_oxygens_on_Hf": 0.63}}, "Si_O_Si_bridges": 44, "oxygens_on_one_Si": 9, "O_O_bonds": 0}, "structure_from_the_learned_potentials": {"cell_angstrom": [10.5, 10.5, 29.0], "elements": "O O Si O O O O Si Si O O Si O O O Si O O Si Si Si O O Si O O O Si O O Si Si O O O O O Si Si O O O Si Si O O Si O O Si O O O O O O O O O Si O Si Si O O O O Si Si O O Si O Hf O Hf O Hf Hf O O Hf Hf O O O O Hf O O O O O O O Hf O Hf O Hf O Hf O O Hf O O Hf O O O Hf O Hf O O O O O Hf O O O Hf O O O O Hf Hf O Hf Hf Hf O O O Hf O O O O O Hf O Be O O Ce Ce Be O O O O O O Be O Be Ce Ce O O", "tags": "01110100010100111001001000001100110001001010111011101010000110101111011111221112112122221122211211111212211122222222111112111212122112122221122211111111111111111111", "positions_angstrom": [[2.293, 9.936, 7.378], [7.753, 0.494, 10.357], [6.618, 7.63, 12.414], [2.375, 5.737, 10.935], [10.026, 10.475, 7.583], [10.391, 5.815, 12.192], [7.614, 9.796, 6.274], [3.198, 8.731, 6.783], [0.568, 2.601, 8.851], [4.406, 7.586, 18.114], [9.346, 1.275, 5.486], [3.768, 10.039, 11.464], [1.461, 1.271, 8.858], [9.196, 4.045, 5.617], [4.767, 4.401, 13.075], [6.632, 6.018, 9.976], [7.292, 9.082, 12.654], [6.15, 9.936, 8.43], [1.002, 10.329, 8.277], [8.861, 2.934, 13.338], [3.392, 6.002, 7.659], [3.493, 7.612, 7.936], [8.444, 4.169, 12.419], [0.441, 7.893, 5.983], [5.853, 1.203, 6.468], [0.282, 7.858, 7.625], [1.754, 5.787, 7.726], [6.083, 5.442, 6.925], [8.219, 5.796, 10.375], [4.513, 9.891, 12.899], [0.398, 6.431, 8.435], [9.341, 2.633, 6.407], [5.865, 4.766, 10.636], [3.677, 3.425, 10.875], [2.081, 8.043, 5.711], [0.166, 2.857, 7.309], [4.703, 9.292, 6.302], [2.835, 4.452, 9.97], [6.062, 10.117, 6.813], [10.09, 9.16, 5.402], [5.337, 5.74, 15.475], [6.029, 2.026, 8.929], [4.947, 7.206, 14.943], [9.2, 10.286, 6.178], [0.912, 9.365, 9.536], [1.411, 3.812, 9.496], [1.378, 9.532, 11.084], [9.614, 5.577, 7.839], [2.305, 0.305, 11.702], [5.092, 3.743, 11.627], [9.839, 2.143, 9.9], [6.267, 6.156, 8.368], [5.331, 7.309, 13.363], [4.55, 5.86, 6.458], [1.058, 8.114, 11.981], [10.116, 6.56, 5.471], [7.469, 5.895, 6.152], [5.995, 3.833, 6.929], [8.076, 2.392, 7.386], [6.281, 0.554, 9.611], [3.064, 8.82, 10.722], [9.087, 5.544, 6.263], [9.268, 0.98, 10.922], [3.85, 4.76, 8.629], [10.271, 10.31, 11.456], [10.166, 3.133, 14.252], [6.227, 7.35, 10.849], [1.038, 6.616, 11.34], [6.465, 2.39, 7.411], [5.958, 2.43, 11.965], [0.259, 6.734, 9.944], [8.794, 5.641, 11.903], [7.948, 0.08, 17.594], [8.273, 5.978, 19.412], [4.673, 0.555, 21.589], [8.165, 1.817, 23.168], [8.787, 8.094, 16.083], [1.116, 0.173, 19.263], [4.96, 6.187, 19.467], [6.411, 2.968, 23.597], [5.079, 0.236, 10.663], [6.555, 3.558, 18.29], [9.911, 4.402, 22.065], [2.988, 4.928, 19.871], [4.672, 5.805, 21.583], [9.918, 0.526, 23.542], [1.161, 0.56, 21.584], [4.667, 7.064, 23.165], [3.387, 7.544, 15.503], [0.738, 8.138, 15.027], [9.92, 8.218, 23.595], [8.168, 8.533, 21.782], [4.67, 8.532, 21.776], [7.819, 5.04, 17.808], [1.878, 6.87, 17.792], [4.666, 1.817, 23.168], [1.612, 1.786, 16.157], [4.458, 0.526, 19.421], [2.656, 1.587, 18.895], [0.045, 7.268, 16.7], [6.475, 4.804, 20.033], [1.162, 1.818, 23.166], [3.798, 3.058, 16.428], [1.162, 3.284, 21.775], [1.164, 7.068, 23.162], [2.92, 9.783, 19.974], [0.083, 5.468, 16.037], [0.444, 3.494, 16.068], [6.421, 0.527, 23.539], [4.665, 3.279, 21.773], [2.914, 5.775, 23.527], [9.918, 9.654, 22.068], [8.161, 5.81, 21.584], [2.913, 4.398, 22.062], [8.162, 3.283, 21.777], [1.156, 5.808, 21.581], [2.36, 10.09, 15.278], [0.913, 9.931, 17.492], [9.465, 2.806, 17.112], [8.265, 1.397, 16.042], [10.216, 1.639, 19.29], [2.915, 8.215, 23.593], [4.852, 4.826, 18.053], [3.558, 1.013, 15.974], [9.871, 4.442, 19.81], [6.416, 5.775, 23.541], [5.011, 2.436, 19.142], [6.415, 8.217, 23.598], [3.308, 3.417, 18.33], [6.42, 9.65, 22.07], [8.173, 0.56, 21.586], [1.08, 5.592, 19.252], [8.402, 0.557, 19.504], [6.414, 4.402, 22.067], [9.868, 9.719, 19.976], [9.912, 2.969, 23.595], [2.915, 0.526, 23.535], [8.166, 7.065, 23.169], [2.914, 2.966, 23.593], [6.725, 7.296, 19.245], [9.978, 6.863, 18.759], [1.167, 8.534, 21.771], [9.911, 5.776, 23.537], [2.918, 9.65, 22.068], [7.634, 2.628, 14.373], [3.223, 7.327, 17.16], [6.381, 10.138, 19.782], [7.929, 6.688, 12.824], [6.412, 8.864, 17.552], [5.47, 3.687, 14.923], [9.501, 2.963, 18.864], [4.645, 0.03, 17.443], [8.822, 1.617, 12.379], [9.988, 0.321, 15.374], [4.803, 1.546, 14.538], [7.502, 10.476, 14.832], [7.953, 2.5, 19.226], [0.967, 0.242, 16.088], [1.405, 4.096, 17.958], [2.219, 8.602, 15.069], [6.26, 0.585, 13.019], [9.224, 9.128, 14.289], [6.594, 2.487, 16.632], [5.845, 8.345, 15.675]]}, "structure_after_r2SCAN": {"cell_angstrom": [10.5, 10.5, 29.0], "elements": "O O Si O O O O Si Si O O Si O O O Si O O Si Si Si O O Si O O O Si O O Si Si O O O O O Si Si O O O Si Si O O Si O O Si O O O O O O O O O Si O Si Si O O O O Si Si O O Si O Hf O Hf O Hf Hf O O Hf Hf O O O O Hf O O O O O O O Hf O Hf O Hf O Hf O O Hf O O Hf O O O Hf O Hf O O O O O Hf O O O Hf O O O O Hf Hf O Hf Hf Hf O O O Hf O O O O O Hf O Be O O Ce Ce Be O O O O O O Be O Be Ce Ce O O", "tags": "01110100010100111001001000001100110001001010111011101010000110101111011111221112112122221122211211111212211122222222111112111212122112122221122211111111111111111111", "positions_angstrom": [[2.293, 9.936, 7.378], [7.759, 0.519, 10.366], [6.732, 7.724, 12.327], [2.407, 5.741, 10.921], [10.026, 10.475, 7.583], [10.434, 5.807, 12.166], [7.614, 9.796, 6.274], [3.198, 8.731, 6.783], [0.568, 2.601, 8.851], [4.694, 7.826, 17.962], [9.346, 1.275, 5.486], [3.786, 10.081, 11.472], [1.461, 1.271, 8.858], [9.196, 4.045, 5.617], [4.676, 4.525, 13.037], [6.665, 6.059, 9.953], [7.372, 9.178, 12.635], [6.15, 9.936, 8.43], [1.002, 10.329, 8.277], [8.913, 3.001, 13.266], [3.392, 6.002, 7.659], [3.493, 7.612, 7.936], [8.467, 4.206, 12.333], [0.441, 7.893, 5.983], [5.853, 1.203, 6.468], [0.282, 7.858, 7.625], [1.754, 5.787, 7.726], [6.083, 5.442, 6.925], [8.255, 5.801, 10.313], [4.508, 9.951, 12.922], [0.398, 6.431, 8.435], [9.341, 2.633, 6.407], [5.866, 4.85, 10.659], [3.692, 3.423, 10.85], [2.081, 8.043, 5.711], [0.166, 2.857, 7.309], [4.703, 9.292, 6.302], [2.838, 4.449, 9.955], [6.062, 10.117, 6.813], [10.09, 9.16, 5.402], [5.486, 5.883, 15.366], [6.029, 2.026, 8.929], [5.11, 7.342, 14.818], [9.2, 10.286, 6.178], [0.925, 9.367, 9.538], [1.408, 3.811, 9.503], [1.422, 9.523, 11.07], [9.614, 5.577, 7.839], [2.303, 0.32, 11.694], [5.068, 3.823, 11.626], [9.845, 2.14, 9.896], [6.267, 6.156, 8.368], [5.418, 7.39, 13.224], [4.55, 5.86, 6.458], [1.093, 8.117, 11.967], [10.116, 6.56, 5.471], [7.469, 5.895, 6.152], [5.995, 3.833, 6.929], [8.076, 2.392, 7.386], [6.29, 0.558, 9.61], [3.108, 8.849, 10.72], [9.087, 5.544, 6.263], [9.281, 0.976, 10.91], [3.85, 4.76, 8.629], [10.268, 10.29, 11.46], [10.146, 3.24, 14.272], [6.34, 7.448, 10.766], [1.078, 6.618, 11.326], [6.465, 2.39, 7.411], [5.947, 2.543, 12.062], [0.283, 6.747, 9.942], [8.843, 5.677, 11.832], [8.245, 0.362, 17.495], [8.58, 6.273, 19.291], [5.022, 0.904, 21.47], [8.514, 2.166, 23.049], [8.994, 8.335, 16.051], [1.434, 0.46, 19.099], [5.269, 6.465, 19.316], [6.76, 3.317, 23.478], [5.106, 0.276, 10.695], [6.89, 3.826, 18.202], [10.261, 4.752, 21.947], [3.316, 5.233, 19.743], [5.022, 6.154, 21.465], [10.268, 0.875, 23.424], [1.511, 0.909, 21.466], [5.016, 7.413, 23.047], [3.587, 7.763, 15.391], [0.946, 8.412, 14.925], [10.27, 8.567, 23.476], [8.518, 8.882, 21.663], [5.019, 8.881, 21.658], [8.147, 5.297, 17.701], [2.152, 7.14, 17.672], [5.015, 2.166, 23.05], [1.743, 2.031, 15.993], [4.864, 0.77, 19.29], [3.077, 1.709, 18.349], [0.296, 7.543, 16.608], [6.802, 5.118, 19.913], [1.512, 2.166, 23.048], [3.984, 3.34, 16.307], [1.511, 3.633, 21.657], [1.514, 7.417, 23.043], [3.254, 10.149, 19.855], [0.353, 5.735, 15.949], [0.648, 3.745, 15.985], [6.771, 0.876, 23.421], [5.014, 3.628, 21.655], [3.264, 6.124, 23.409], [10.267, 10.004, 21.95], [8.51, 6.159, 21.466], [3.263, 4.747, 21.944], [8.512, 3.632, 21.659], [1.506, 6.157, 21.463], [2.597, 10.316, 15.28], [1.096, 10.171, 17.374], [9.692, 3.049, 17.046], [8.507, 1.656, 15.936], [10.578, 1.945, 19.186], [3.265, 8.564, 23.475], [5.175, 5.066, 17.935], [3.69, 1.235, 16.118], [10.183, 4.736, 19.698], [6.765, 6.124, 23.422], [5.291, 2.71, 19.074], [6.765, 8.566, 23.48], [3.629, 3.701, 18.212], [6.77, 9.999, 21.952], [8.522, 0.908, 21.468], [1.391, 5.866, 19.128], [8.73, 0.834, 19.395], [6.763, 4.751, 21.949], [10.217, 10.02, 19.856], [10.262, 3.318, 23.476], [3.265, 0.875, 23.417], [8.516, 7.414, 23.051], [3.264, 3.316, 23.474], [7.042, 7.587, 19.029], [10.285, 7.151, 18.659], [1.517, 8.884, 21.653], [10.261, 6.125, 23.419], [3.268, 10.0, 21.95], [7.669, 2.687, 14.266], [3.49, 7.584, 17.038], [6.747, 10.42, 19.698], [8.008, 6.75, 12.743], [6.772, 9.102, 17.289], [5.6, 3.815, 14.787], [9.805, 3.243, 18.786], [5.08, 0.181, 17.346], [8.915, 1.646, 12.372], [10.186, 0.522, 15.228], [4.96, 1.618, 14.636], [7.685, 10.616, 14.849], [8.271, 2.772, 19.173], [1.156, 0.471, 15.948], [1.692, 4.322, 17.869], [2.444, 8.848, 14.96], [6.259, 0.644, 13.086], [9.391, 9.353, 14.167], [6.836, 2.738, 16.57], [6.081, 8.468, 15.477]]}, "run_times": ["melt and quench of 2 cells with the learned potential PET-MAD, 64 runs (164 atoms): 2,115 to 5,025 s each on 4 vCPUs (AMD EPYC, Intel Xeon).", "r²SCAN relaxation, 128 runs (164 atoms): 393 to 2,494 s each on 16 vCPUs (AMD EPYC, Intel Xeon).", "HSE06 single point, 4 runs (164 atoms): 397 to 763 s each on 16 vCPUs (AMD EPYC)."]}